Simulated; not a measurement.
{"formula": "Sb2O(SO4)(TeO3)", "space_group": "P-1", "property": "Seebeck coefficient against doping and temperature", "of": {"carriers": "electrons"}, "method": {"name": "Boltzmann equation at a constant relaxation time, on HSE06's bands with spin–orbit coupling, as our own script fitted them to its levels and r²SCAN's", "program": "The DFT code and BoltzTraP2 26.3.1", "known_error": "In our only tests with gaps over 1 eV in r²SCAN, on three oxides and TiCoSb, whose gaps reach 2.2 eV, it fell short of all 14 measured coefficients, typically by a third. Our checks add no k-points between the lines that a note describes, so a value can occasionally be off by several times what they show, above all where many bands cross near an edge, as in a supercell."}, "notes": ["Each mass is that of one parabolic band with as many electrons and the same conductivity or Seebeck coefficient.", "The values without an axis are for grains of all orientations side by side. In so low a symmetry the axes are the conductivity's principal ones, which are found anew at each doping and temperature.", "While one sign of carrier conducts, the coefficient depends on how the relaxation time changes with energy, and not on its length. The second set of values has scattering in proportion to the density of states, which in doped crystals missed measurements by more, nearly always falling short, and sometimes had the wrong sign.", "The highest power factor is sought among the dopings of 10¹⁷ to 10²¹ per cm³ that give the coefficient the carriers' own sign, and leave the Fermi level within 0.5 eV of the gap.", "Doping only moves the Fermi level in the static crystal's bands, which is crude at 10²¹ per cm³. Phonon drag and polarons are left out, and whether the crystal can be so doped or so heated isn't calculated.", "The remaining notes are on the crystal's structure and ground state.", "The gap in r²SCAN is typically 20 to 30% too narrow, by our tests."], "values": {"net_doping_per_cm3": [1e+18, 1e+19, 1e+20, 1e+21], "seebeck_coefficient_microvolt_per_K": {"300 K": [-644, -446, -253, -79], "600 K": [-713, -515, -317, -122], "900 K": [-745, -547, -348, -150]}, "seebeck_coefficient_with_scattering_by_density_of_states_microvolt_per_K": {"300 K": [-577, -379, -190, -57], "600 K": [-673, -475, -279, -100], "900 K": [-719, -520, -323, -132]}, "seebeck_coefficient_by_axis_microvolt_per_K": {"best conducting": {"300 K": [-652, -454, -262, -88], "600 K": [-720, -522, -324, -125], "900 K": [-746, -548, -349, -148]}, "second": {"300 K": [-628, -430, -235, -50], "600 K": [-688, -490, -292, -96], "900 K": [-724, -526, -328, -136]}, "third": {"300 K": [-655, -457, -266, -111], "600 K": [-760, -562, -366, -177], "900 K": [-801, -603, -404, -201]}}, "conductivity_over_relaxation_time_1e18_per_ohm_m_s": {"300 K": [0.013, 0.13, 1.3, 10], "600 K": [0.0097, 0.097, 0.95, 7.8], "900 K": [0.0075, 0.074, 0.73, 6.3]}, "conductivity_over_relaxation_time_by_axis_1e18_per_ohm_m_s": {"best conducting": {"300 K": [0.025, 0.25, 2.4, 20], "600 K": [0.019, 0.19, 1.9, 16], "900 K": [0.015, 0.15, 1.5, 13]}, "second": {"300 K": [0.014, 0.14, 1.3, 8.0], "600 K": [0.0084, 0.084, 0.81, 5.7], "900 K": [0.0058, 0.058, 0.56, 4.4]}, "third": {"300 K": [0.0019, 0.019, 0.19, 1.6], "600 K": [0.0017, 0.017, 0.17, 1.6], "900 K": [0.0017, 0.017, 0.17, 1.7]}}, "fermi_level_above_the_conduction_band_bottom_eV": {"300 K": [-0.13, -0.07, -0.01, 0.09], "600 K": [-0.32, -0.2, -0.08, 0.07], "900 K": [-0.53, -0.35, -0.17, 0.03]}, "conductivity_mass_in_electron_masses": {"300 K": [2.1, 2.1, 2.2, 2.8], "600 K": [2.9, 2.9, 3.0, 3.6], "900 K": [3.8, 3.8, 3.8, 4.5]}, "seebeck_mass_in_electron_masses": {"300 K": [3.2, 3.2, 3.2, 2.8], "600 K": [2.7, 2.7, 2.7, 2.3], "900 K": [2.3, 2.3, 2.3, 2.0]}, "highest_power_factor_over_relaxation_time_1e10_W_per_m_K2_s": {"300 K": 10, "600 K": 14, "900 K": 15}, "doping_at_that_power_factor_per_cm3": {"300 K": 3e+20, "600 K": 5e+20, "900 K": 6e+20}, "seebeck_coefficient_at_that_power_factor_microvolt_per_K": {"300 K": -164, "600 K": -186, "900 K": -193}, "gap_of_these_bands_eV": 4.61}, "structure": {"cell": {"a": 5.631, "b": 7.328, "c": 9.638, "alpha": 96.9, "beta": 90.74, "gamma": 110.42}, "sites": [["Sb", "2i", 0.1509, 0.1256, 0.1936], ["Sb", "2i", 0.1514, 0.8353, 0.5015], ["Te", "2i", 0.2194, 0.5348, 0.7677], ["S", "2i", 0.3991, 0.7492, 0.1104], ["O", "2i", 0.0555, 0.0337, 0.3819], ["O", "2i", 0.0593, 0.7039, 0.7036], ["O", "2i", 0.1468, 0.3818, 0.5853], ["O", "2i", 0.276, 0.861, 0.2103], ["O", "2i", 0.2671, 0.5385, 0.1165], ["O", "2i", 0.3312, 0.1895, 0.8469], ["O", "2i", 0.3629, 0.7954, 0.9666], ["O", "2i", 0.4685, 0.3117, 0.2973]], "relaxed_in": "r²SCAN", "starting_structure": "a calculated one from the Open Quantum Materials Database"}, "ground_state": {"method": "r²SCAN", "program": "dft", "energy_above_hull_meV_per_atom": 0, "magnetic_order": "none"}, "notes_on_the_results": {"notes": ["The bands are r²SCAN's, corrected by a fit to HSE06's own levels at 49 k-points. Near the edges the fit misses a point that is left out of it by about 12 meV, on average.", "The bands have a gap of 4.61 eV, against a gap of 3.84 eV in r²SCAN with spin–orbit coupling.", "Within 0.3 eV of their bottom, the conduction bands have minima at the zone-boundary point k = (0.5, 0, −0.5) (one valley), at the zone-boundary point k = (0.5, 0, 0) (one valley, 0.19 eV higher) and at Γ (one valley, 0.29 eV higher). Here k is in the reciprocal axes of the conventional cell. Valleys with a barrier of under 15 meV between them count as one. Where two bands cross, the interpolation can make the crossing look like a valley.", "The sums count the calculated bands' states within 1.2 eV of the band edges, with BoltzTraP2's limit on the Fermi function's argument (fd._FD_XMAX) set to 60. For the second set, our script finds the mean squared velocity at each energy in bins of 0.005 meV, on up to eight randomly shifted k-meshes.", "BoltzTraP2 interpolated the bands from 916 k-points that symmetry leaves distinct, and misses further points near the edges by about 1 meV. The crystal's lattice planes lie up to 9.6 Å apart, so each k-point near a band edge was put on a line of 12 across the zone, at right angles to those planes. As a check, the sums were repeated with lines of half as many, and with a Fourier series that is smoother from one line to the next, each time with other random shifts. That changes the given tables of Seebeck coefficients and conductivities by 1% or less, with a coefficient's size taken as at least 86 μV/K and at most 500."]}, "run_times": {"this_property": ["r²SCAN+SOC single point with band energies, 7 runs (24 atoms, 24 k-points): from 16 s (bands at 7 k-points) to 82 s (bands at 63 k-points) on 16 vCPUs, summing to 6.1 min.", "Gaussian-process model of a hybrid's correction to the bands, 4 runs: 2 to 3 s each on 4 vCPUs (AMD EPYC), summing to 10 s.", "HSE06+SOC single point with band energies, 6 runs (24 atoms, 12 k-points, light settings): from 49 s to 2.4 min (both of those: bands at 6 k-points) on 32 vCPUs, summing to 11 min.", "r²SCAN+SOC single point with band energies, 9 runs (24 atoms, 24 k-points): from 2.0 min to 5.8 min (both of those: bands at 68 k-points) on 16 vCPUs (Intel Xeon), summing to 29 min.", "BoltzTraP2, band interpolation and Boltzmann transport, 3 runs (24 atoms, 14 bands): from 28 s (916 irreducible k-points) to 31 s (460 irreducible k-points) on 4 vCPUs (Intel Xeon), summing to 90 s.", "BoltzTraP2, band interpolation and search for valleys (24 atoms, 14 bands, 311 irreducible k-points): 3 s on 4 vCPUs (Intel Xeon).", "Together these used 15 vCPU-hours."]}}